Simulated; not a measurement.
{"formula": "CaY2GaO", "space_group": "P4/mmm", "property": "relaxed structure and formation energy", "method": {"name": "r²SCAN", "program": "dft", "known_error": "On compounds other than oxides and halides in our tests, it missed measured formation enthalpies by 0.06 eV per atom and volumes by 1.6% on average. Its competing phases and elements may have used any of our builds. Put on one zero, their energies agreed within 0.13 meV per atom in nine of ten, but about one magnetic run in fifty ended in another state."}, "notes": ["A learned potential took the relaxation's first steps, and DFT finished it. No distortion of lower symmetry was looked for, except any that an order of spins or orbitals brings, so the crystal may be unstable against one.", "The hull is built from a list of measured and predicted phases of these elements, in the same method. Most of those were relaxed by a learned potential and then loosely by DFT, which in a few left the potential's cell as it was.", "In our tests the cohesive energies of 22 transition metals missed by 0.4 eV per atom on average, and a compound carries its elements' errors in proportion.", "The states at the Fermi level are averaged over about 0.1 eV.", "The formation energy is relative to fcc Ca, hcp Y (ferromagnetic in r²SCAN, unlike the real metal; the moments lower that metal by about 40 meV per Y atom), α-Ga and O₂ molecules.", "Our list of phases has no other structure of this formula, so none was compared."], "structure": {"cell": {"a": 4.711, "c": 4.671}, "sites": [["Ca", "1a", 0, 0, 0], ["Y", "2e", 0, 0.5, 0.5], ["Ga", "1c", 0.5, 0.5, 0], ["O", "1b", 0, 0, 0.5]], "relaxed_in": "r²SCAN", "before_relaxation": {"source": "a calculated one from the Alexandria database", "space_group": "P4/mmm", "cell": {"a": 4.743, "c": 4.708}, "sites": [["Ca", "1a", 0, 0, 0], ["Y", "2e", 0, 0.5, 0.5], ["Ga", "1c", 0.5, 0.5, 0], ["O", "1b", 0, 0, 0.5]]}}, "values": {"formation_energy_eV_per_atom": -1.538, "energy_above_hull_meV_per_atom": 78, "cohesive_energy_eV_per_atom": 4.74, "band_gap_eV": 0.0, "states_at_fermi_level_per_eV_per_atom": 0.37, "unenhanced_sommerfeld_coefficient_mJ_per_K2_per_mol_of_atoms": 0.88, "density_g_per_cm3": 4.86, "volume_Å3_per_atom": 20.74, "magnetic_order": "none", "dimensions_of_bonding": 3, "is_polar": false, "nearest_neighbours_Å": {"Ca–O": 2.34, "Y–O": 2.36, "Y–Ga": 3.32}, "neighbours": {"Ca": "2 O at 2.34 Å (180° apart), 8 Y at 3.32 Å and 4 Ga at 3.33 Å", "Y": "2 O at 2.36 Å (180° apart), 4 Ca at 3.32 Å, 4 Ga at 3.32 Å and 4 Y at 3.33 Å", "Ga": "8 Y at 3.32 Å and 4 Ca at 3.33 Å [cuboctahedron]", "O": "2 Ca at 2.34 Å and 4 Y at 2.36 Å [OCa₂Y₄ octahedron]"}, "lowest_mixture_of_other_formulas": [{"formula": "Y3Ga2", "space_group": "I4/mcm", "share_of_atoms": 0.5, "formation_energy_eV_per_atom": -0.653, "structure_is_from": "the Materials Project"}, {"formula": "Y2O3", "space_group": "Ia-3", "share_of_atoms": 0.25, "formation_energy_eV_per_atom": -3.871, "structure_is_from": "the Materials Project"}, {"formula": "Ca", "share_of_atoms": 0.15}, {"formula": "CaO", "space_group": "Fm-3m", "share_of_atoms": 0.1, "formation_energy_eV_per_atom": -3.219, "structure_is_from": "the Materials Project"}], "energy_above_that_mixture_meV_per_atom": 78}, "notes_on_the_results": {"notes": ["No lower state came from starting with parallel or opposed spins."]}, "run_times": {"relaxation_and_ground_state": ["The learned potential PET-MAD, first guess at the structure, which DFT may not use (5 atoms): 16 s on 4 vCPUs (AMD EPYC).", "r²SCAN single point, 13 runs: from 4 s (5 atoms, 392 k-points, light settings) to 15 s (10 atoms, 160 k-points, spin-polarised, light settings) on 4 vCPUs (Intel Xeon), summing to 1.9 min.", "r²SCAN relaxation (5 atoms, 360 k-points, 4 steps): 10 s on 4 vCPUs (Intel Xeon).", "r²SCAN single point with band energies (5 atoms, 432 k-points, bands at 209 k-points): 28 s on 4 vCPUs (Intel Xeon).", "Together these used 11 vCPU-minutes."]}}